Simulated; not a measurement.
{"formula": "Y2IrAl3", "space_group": "P6_3/mmc", "property": "magnetic moments under pressure", "method": {"name": "r²SCAN, from cells of slightly less and more volume with the shape and atoms relaxed, at 0 K", "program": "dft", "known_error": "In our tests of r²SCAN on three strongly magnetic metals, the net moment's fall with pressure was within 12% of the measured one in two of them, but three times too small in YFe₂, and in 29 crystals whose d ln m/d ln V was 1 or more, another meta-GGA found no magnetic order in half, and typically differed by a factor of two in the rest."}, "notes": ["The values leave out spin–orbit coupling."], "caution": "The crystal's structure or ground state is in some doubt; see the notes after the results.", "structure": {"cell": {"a": 5.519, "c": 8.678}, "sites": [["Y", "4f", "1/3", "2/3", 0.0532], ["Ir", "2a", 0, 0, 0], ["Al", "6h", 0.8376, 0.6752, 0.25]], "relaxed_in": "r²SCAN", "starting_structure": "a calculated one from the Open Quantum Materials Database"}, "values": {"log_moment_slope_with_log_volume": 1.1, "hydrostatic_bulk_modulus_GPa": 111}, "ground_state": {"method": "r²SCAN", "program": "dft", "energy_above_hull_meV_per_atom": 0, "magnetic_order": "ferromagnetic"}, "notes_on_the_results": {"notes": ["With 2% less and more volume (steps of 0.02 in ln V), and the shape and atoms relaxed, in the same magnetic order, the pressure changes by +2.30 and −2.12 GPa, which is a bulk modulus of 111 GPa. Each 1% of volume changes a by 0.38% and c by 0.24%.", "The integral of the spin density's size, which is 0.09 μB per atom, changes by −2.35% when squeezed and by +2.07% when stretched, so d ln m/d ln V is 1.10. The net moment changes by +0.002 and −0.003 μB per formula unit.", "The remaining notes are on the crystal's structure and ground state.", "DFT often gives a metal weak moments that the real one lacks, so this one's may not be real."]}, "run_times": {"this_property": ["r²SCAN relaxation in a fixed cell, 5 runs (12 atoms, 486 k-points, spin-polarised): from 9 s to 22 s (both of those: 2 steps) on 16 vCPUs, summing to 79 s."]}}